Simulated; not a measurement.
{"formula": "Y6CuAu5", "space_group": "Cmmm", "property": "relaxed structure and formation energy", "method": {"name": "r²SCAN", "program": "our DFT code", "known_error": "On alloys and other crystals with few anions or none in our tests, it missed measured formation enthalpies by 0.05 eV per atom and volumes by 1.5% on average. Its competing phases and elements may have used any of our builds. Put on one zero, their energies agreed within 0.13 meV per atom in nine of ten, but about one magnetic run in fifty ended in another state."}, "notes": ["A learned potential took the relaxation's first steps, and DFT finished it. No distortion of lower symmetry was looked for, except any that an order of spins or orbitals brings, so the crystal may be unstable against one.", "The values with spin–orbit coupling rest on a further run, with no atom moved. All the others leave it out. In our tests on six compounds, our DFT code and VASP differed by 0.01 eV per atom on average in the coupling's effect on the formation energy.", "The hull is built from a list of measured and predicted phases of these elements, in the same method. Most of those were relaxed by a learned potential and then loosely by DFT, which in a few left the potential's cell as it was.", "In our tests the cohesive energies of 22 transition metals missed by 0.4 eV per atom on average, and a compound carries its elements' errors in proportion.", "The states at the Fermi level are averaged over about 0.1 eV.", "A label such as Y1 counts that element's sites, in the structure's order.", "The formation energy is relative to hcp Y (ferromagnetic in r²SCAN, unlike the real metal; the moments lower that metal by about 40 meV per Y atom), fcc Cu and fcc Au.", "Our list of phases has no other structure of this formula, so none was compared."], "values": {"formation_energy_eV_per_atom": -0.801, "energy_above_hull_meV_per_atom": 37, "cohesive_energy_eV_per_atom": 4.61, "band_gap_eV": 0.0, "states_at_fermi_level_per_eV_per_atom": 0.57, "unenhanced_sommerfeld_coefficient_mJ_per_K2_per_mol_of_atoms": 1.35, "density_g_per_cm3": 9.64, "volume_Å3_per_atom": 22.72, "magnetic_order": "none", "formation_energy_with_spin_orbit_eV_per_atom": -0.828, "band_gap_with_spin_orbit_eV": 0.0, "states_at_fermi_level_with_spin_orbit_per_eV_per_atom": 0.54, "dimensions_of_bonding": 3, "is_polar": false, "nearest_neighbours_Å": {"Y–Au": 3.01, "Y–Cu": 3.07}, "neighbours": {"Y1": "6 Au (2 at 3.01, 2 at 3.09 and 2 at 3.14 Å), 2 Cu at 3.08 Å and 6 Y (4 at 3.55, 1 at 3.56 and 1 at 3.59 Å)", "Y2": "1 Cu at 3.07 Å, 7 Au at 3.08 to 3.17 Å and 6 Y at 3.54 to 3.60 Å", "Cu": "8 Y (4 at 3.07 and 4 at 3.08 Å) and 6 Au (4 at 3.50 and 2 at 3.57 Å)", "Au1": "8 Y at 3.09 Å, 2 Cu at 3.57 Å and 4 Au at 3.60 Å", "Au2": "8 Y (2 at 3.01, 4 at 3.08 and 2 at 3.17 Å), 2 Cu at 3.50 Å and 2 Au at 3.57 Å", "Au3": "8 Y (2 at 3.08, 4 at 3.10 and 2 at 3.14 Å) and 6 Au (2 at 3.50, 2 at 3.57 and 2 at 3.60 Å)"}, "lowest_mixture_of_other_formulas": [{"formula": "YAu", "space_group": "Cmcm", "share_of_atoms": 0.833, "formation_energy_eV_per_atom": -0.957, "structure_is_from": "the Materials Project"}, {"formula": "YCu", "space_group": "Pnma", "share_of_atoms": 0.167, "formation_energy_eV_per_atom": -0.242, "structure_is_from": "the Materials Project"}], "energy_above_that_mixture_meV_per_atom": 37}, "structure": {"cell": {"a": 5.038, "b": 15.15, "c": 7.143}, "sites": [["Y", "4k", 0, 0, 0.249], ["Y", "8n", 0, 0.3345, 0.2478], ["Cu", "2b", 0.5, 0, 0], ["Au", "2c", 0.5, 0, 0.5], ["Au", "4i", 0, 0.1605, 0], ["Au", "4j", 0, 0.1698, 0.5]], "relaxed_in": "r²SCAN", "before_relaxation": {"source": "a calculated one from the Alexandria database", "space_group": "Cmmm", "cell": {"a": 5.096, "b": 15.325, "c": 7.141}, "sites": [["Y", "4k", 0, 0, 0.2483], ["Y", "8n", 0, 0.3345, 0.2478], ["Cu", "2b", 0.5, 0, 0], ["Au", "2c", 0.5, 0, 0.5], ["Au", "4i", 0, 0.1614, 0], ["Au", "4j", 0, 0.1689, 0.5]]}}, "notes_on_the_results": {"notes": ["No lower state came from starting with parallel spins."]}, "run_times": {"relaxation_and_ground_state": ["The learned potential PET-MAD, first guess at the structure, which DFT may not use (12 atoms): 10 s on 4 vCPUs (AMD EPYC).", "Our DFT code, r²SCAN single point, 4 runs (12 atoms): from 16 s (144 k-points, light settings) to 30 s (144 k-points, spin-polarised, light settings) on 4 vCPUs (AMD EPYC), summing to 98 s.", "Our DFT code, r²SCAN single point (12 atoms, 320 k-points): 13 s on 16 vCPUs (AMD EPYC).", "Our DFT code, r²SCAN relaxation (12 atoms, 144 k-points, 4 steps): 13 s on 16 vCPUs (AMD EPYC).", "Our DFT code, r²SCAN single point with band energies (12 atoms, 160 k-points, bands at 152 k-points): 21 s on 16 vCPUs (AMD EPYC).", "Our DFT code, r²SCAN single point with density of states (12 atoms, 72 k-points, 576-point k-mesh for the density of states): 11 s on 16 vCPUs (AMD EPYC).", "Our DFT code, r²SCAN+SOC single point with density of states (12 atoms, 72 k-points, 576-point k-mesh for the density of states): 46 s on 16 vCPUs (AMD EPYC).", "Together these used 35 vCPU-minutes."]}}